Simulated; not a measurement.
{"formula": "Rb3Ti3O(PO4)3(P2O7)", "space_group": "Pca2_1", "property": "relaxed structure and ground state", "method": {"name": "r²SCAN+D4", "program": "dft", "in_general": "The crystal is relaxed with density functional theory in a plane-wave PAW code, using r²SCAN+D4, with spin. That is r²SCAN, a meta-GGA functional, with the D4 correction for dispersion forces. DFT starts from a learned potential's guess (PET-MAD or PET-OMat) where that lies near the starting structure, and from the starting structure too where the guess goes far. A few collinear magnetic orders are tried wherever a moment survives, and the relaxation keeps the starting symmetry unless such an order lowers it. All this is at 0 K, for perfectly ordered crystals, without zero-point energy, spin–orbit coupling or a Hubbard U. D4 adds an attraction between pairs of atoms, whose strength goes by their elements, their numbers of neighbours and their estimated charges, and a term for triples. For many elements the pairs' strength can change abruptly with the number of neighbours, which put steps of up to 40 meV per atom in the energies of their measured crystals as we scaled the cells. Such steps turned up with Be, Na, Mg, K, Ca, Cr, Mn, Fe, Co, Ni, Rb, Sr, Tc, Ru, Pd, In, Sn, Cs, Ba, Eu, Re, Os, Tl and Pb, though seldom with some of them. Smaller ones, of up to about 7 meV per atom, also turned up with some of the other elements, most often Mo and W."}, "notes": ["The dispersion term of r²SCAN+D4 can change abruptly with an atom's number of neighbours. As we scaled measured crystals' cells, this put steps of up to 11 meV per atom in the energies of some with Rb. We didn't check this crystal or its elements' references for such a step. One could make its cell and energy wrong."], "structure": {"cell": {"a": 18.275, "b": 6.306, "c": 14.793}, "sites": [["Rb", "4a", 0.1485, 0.1338, 0], ["Rb", "4a", 0.1541, 0.1292, 0.5531], ["Rb", "4a", 0.1759, 0.1526, 0.2784], ["Ti", "4a", 0.0441, 0.7436, 0.1516], ["Ti", "4a", 0.0519, 0.7437, 0.3886], ["Ti", "4a", 0.1479, 0.7529, 0.7812], ["P", "4a", 0.0035, 0.246, 0.4191], ["P", "4a", 0.0107, 0.7549, 0.6229], ["P", "4a", 0.103, 0.2554, 0.7771], ["P", "4a", 0.2223, 0.6403, 0.1286], ["P", "4a", 0.2272, 0.6432, 0.4376], ["O", "4a", 0.0155, 0.757, 0.0189], ["O", "4a", 0.0289, 0.7573, 0.5225], ["O", "4a", 0.0355, 0.4401, 0.1469], ["O", "4a", 0.0388, 0.0557, 0.1472], ["O", "4a", 0.0503, 0.4402, 0.3957], ["O", "4a", 0.0518, 0.0551, 0.3949], ["O", "4a", 0.0537, 0.2541, 0.8608], ["O", "4a", 0.0601, 0.2516, 0.6887], ["O", "4a", 0.0661, 0.7588, 0.8612], ["O", "4a", 0.0709, 0.7485, 0.2684], ["O", "4a", 0.0829, 0.7625, 0.677], ["O", "4a", 0.1474, 0.746, 0.1146], ["O", "4a", 0.1518, 0.4531, 0.7792], ["O", "4a", 0.1553, 0.0648, 0.7807], ["O", "4a", 0.1563, 0.7556, 0.411], ["O", "4a", 0.2098, 0.7593, 0.8903], ["O", "4a", 0.2216, 0.4047, 0.1321], ["O", "4a", 0.2281, 0.4081, 0.4314], ["O", "4a", 0.2324, 0.7214, 0.5416], ["O", "4a", 0.2374, 0.7556, 0.7054]], "relaxed_in": "r²SCAN+D4", "starting_structure": "a measured one from the Crystallography Open Database", "before_relaxation": {"space_group": "Pca2_1", "cell": {"a": 18.281, "b": 6.293, "c": 14.773}, "sites": [["Rb", "4a", 0.1493, 0.1345, 0], ["Rb", "4a", 0.1544, 0.1315, 0.5541], ["Rb", "4a", 0.1751, 0.1556, 0.2783], ["Ti", "4a", 0.0444, 0.7429, 0.1531], ["Ti", "4a", 0.051, 0.7427, 0.3904], ["Ti", "4a", 0.1474, 0.7527, 0.7808], ["P", "4a", 0.0018, 0.246, 0.4208], ["P", "4a", 0.0098, 0.7555, 0.6241], ["P", "4a", 0.1029, 0.2556, 0.7772], ["P", "4a", 0.2228, 0.645, 0.1281], ["P", "4a", 0.2265, 0.6449, 0.4366], ["O", "4a", 0.0163, 0.7577, 0.0199], ["O", "4a", 0.0284, 0.7577, 0.5237], ["O", "4a", 0.0357, 0.4382, 0.1477], ["O", "4a", 0.0393, 0.0532, 0.1478], ["O", "4a", 0.0494, 0.4421, 0.396], ["O", "4a", 0.0506, 0.0568, 0.396], ["O", "4a", 0.054, 0.2557, 0.8624], ["O", "4a", 0.0594, 0.2524, 0.6902], ["O", "4a", 0.0672, 0.7606, 0.862], ["O", "4a", 0.071, 0.748, 0.269], ["O", "4a", 0.0819, 0.7624, 0.6776], ["O", "4a", 0.1481, 0.7482, 0.1167], ["O", "4a", 0.1518, 0.4552, 0.78], ["O", "4a", 0.1548, 0.0643, 0.7798], ["O", "4a", 0.1546, 0.7575, 0.4126], ["O", "4a", 0.2128, 0.7625, 0.887], ["O", "4a", 0.2221, 0.4075, 0.1323], ["O", "4a", 0.2277, 0.4116, 0.4312], ["O", "4a", 0.2347, 0.7253, 0.5399], ["O", "4a", 0.2357, 0.7586, 0.7039]]}}, "values": {"volume_Å3_per_atom": 13.75, "density_g_per_cm3": 3.41, "formation_energy_eV_per_atom": -2.79, "band_gap_eV": 3.1, "least_direct_gap_eV": 3.14, "magnetic_order": "none"}, "measured": ["The calculation began from the structure of COD 2010096 (Duhlev, Acta Crystallographica Section C, 1994, doi:10.1107/S010827019400079X)."], "notes_on_the_results": {"notes": ["Relaxed Rb₃Ti₃O(PO₄)₃(P₂O₇): space group Pca2_1, 124 atoms in the primitive cell, 13.75 Å³ per atom, 3.41 g/cm³", "Neighbours: Rb1 has 12 O at 2.79 to 3.57 Å [1 more O at 3.84 Å]. Rb2 has 10 O at 2.75 to 3.39 Å [2 more O at 3.59 to 3.60 Å]. Rb3 has 9 O at 2.81 to 3.40 Å [2 more O at 3.57 to 3.64 Å]. Ti1, Ti2 and Ti3 have 6 O at 1.80 to 2.03 Å [TiO₆ octahedron, uneven bonds, angles 85 to 94°]. P1, P2, P3, P4 and P5 have 4 O at 1.49 to 1.62 Å. O1, O2, O4 and O15 have 1 P at 1.52 to 1.54 Å, 1 Ti at 1.94 to 2.03 Å (P–O–Ti 144 to 177°) and 2 Rb at 3.00 to 3.41 Å. O3, O9 and O13 have 1 P at 1.53 Å and 1 Ti at 1.89 to 1.92 Å (P–O–Ti 142 to 175°). O5, O11, O16 and O20 have 1 P at 1.53 to 1.54 Å, 1 Ti at 1.92 to 1.98 Å (P–O–Ti 143 to 159°) and 1 Rb at 3.08 to 3.40 Å. O6 has 1 P at 1.54 Å, 1 Ti at 1.97 Å (P–O–Ti 143°) and 2 Rb at 2.92 and 3.03 Å. O7, O8 and O12 have 1 P at 1.53 to 1.54 Å, 1 Ti at 1.97 to 1.98 Å (P–O–Ti 137 to 145°) and 1 Rb at 2.75 to 2.98 Å. O10 has 2 Ti at 1.80 and 1.81 Å (153° apart) and 1 Rb at 3.19 Å. O14 has 1 P at 1.54 Å, 1 Ti at 1.97 Å (P–O–Ti 138°) and 3 Rb (1 at 3.13, 1 at 3.28 and 1 at 3.39 Å). O17 and O18 have 1 P at 1.49 Å and 3 Rb at 2.81 to 3.09 Å. O19 has 2 P at 1.61 and 1.62 Å (134° apart) and 2 Rb at 2.95 and 3.45 Å. The shortest Rb–P distance is 3.47 Å, Ti–Ti 3.51 Å, Rb–Rb 3.69 Å and Rb–Ti 3.80 Å.", "Formation energy: −2.790 eV per atom, from bcc Rb (space group Im-3m), ω-Ti (space group P6/mmm; r²SCAN+D4 puts this form 18 meV per atom lower than hcp Ti), black P (space group Cmce; measured enthalpies usually start from red P or else from white P, which lies higher) and O₂ molecules.", "Magnetism: no moments survive from a start with parallel spins.", "Band gap (r²SCAN+D4): 3.10 eV, indirect, from Γ to a point near k = (0, 0.33, 0). The least direct gap is 3.14 eV, at Γ. Here k is in the reciprocal axes of the conventional cell."]}, "run_times": {"this_calculation": ["The learned potential PET-MAD, first guess at the structure, which DFT may not use (124 atoms): 45 s on 4 vCPUs (AMD EPYC).", "r²SCAN+D4 single point, 2 runs (124 atoms): 63 s (6 k-points, spin-polarised) and 98 s (30 k-points) on 16 vCPUs (AMD EPYC).", "r²SCAN+D4 relaxation (124 atoms, 6 k-points, 8 steps): 90 s on 16 vCPUs (AMD EPYC).", "r²SCAN+D4 single point with band energies, 2 runs (124 atoms, 6 k-points): 1.8 min (bands at 24 k-points) and 2.1 min (bands at 11 k-points) on 16 vCPUs.", "Together these used 2.2 vCPU-hours."]}}